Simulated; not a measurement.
{"formula": "InSnF3", "space_group": "Cm", "property": "electric field gradients and quadrupole couplings", "method": {"name": "r²SCAN+rVV10", "program": "dft", "known_error": "In our tests on 74 crystals, 83 quadrupole couplings of various elements lay typically 10% from the measured ones, and within 25% four times in five, though small ones can be far off."}, "notes": ["The gradients are for atoms at rest. Vzz is the tensor's principal value of largest size. A coupling is the size of eQVzz/h, for the isotope's tabulated quadrupole moment Q (Stone, IAEA, INDC(NDS)-0833, 2021). A site's number counts its element's sites in the structure's order.", "Spin–orbit coupling is left out, which can move the gradients at and beside In and Sn. In our tests it moved some heavy elements' by next to nothing, and Bi's in Bi₂Se₃ by over half.", "The remaining notes are on the crystal's structure and ground state.", "The gap of a halide in r²SCAN+rVV10 is typically 25 to 35% too narrow, by our tests."], "values": {"sites": {"In": {"Vzz_1e21_V_per_m2": -10.3, "asymmetry": 0.45, "Vzz_axis": "at 32° to its shortest bond (to F)", "isotope": "115In", "quadrupole_coupling_size_MHz": 192, "highest_NQR_line_MHz": 31.5}, "Sn": {"Vzz_1e21_V_per_m2": -21.5, "asymmetry": 0.13}, "F1": {"Vzz_1e21_V_per_m2": 6.41, "asymmetry": 0.71}, "F2": {"Vzz_1e21_V_per_m2": 5.76, "asymmetry": 0.65}, "F3": {"Vzz_1e21_V_per_m2": 8.55, "asymmetry": 0.46}}}, "structure": {"cell": {"a": 8.89, "b": 4.154, "c": 6.189, "beta": 122.66}, "sites": [["In", "2a", 0, 0, 0], ["Sn", "2a", 0.4859, 0, 0.4767], ["F", "2a", 0.0701, 0, 0.64], ["F", "2a", 0.5484, 0, 0.8588], ["F", "2a", 0.7519, 0, 0.5947]], "relaxed_in": "r²SCAN+rVV10", "starting_structure": "a calculated one, made by putting other elements into a structure from the Materials Project or the Crystallography Open Database and relaxing it with the learned potential PET-OMat"}, "ground_state": {"method": "r²SCAN+rVV10", "program": "dft", "energy_above_hull_meV_per_atom": 97, "magnetic_order": "none"}, "notes_on_the_results": {"notes": ["By Löwdin's projections, In's p orbital along the axis of Vzz holds 0.39 electrons, and the two across it 0.24 each on average. These counts move charge from anions to cations, so they compare only between sites with like neighbours, and to about 0.03 electron. In our tests an imbalance of under 0.2 electron followed the gradient poorly.", "The remaining notes are on the crystal's structure and ground state.", "The crystal's relaxation began in space group P1 with 5 atoms in the primitive cell, and ended within 0.03 Å of the higher symmetry of space group Cm."]}, "run_times": {"this_property": ["r²SCAN+rVV10 single point with electric field gradients (5 atoms, 432 k-points): 28 s on 4 vCPUs (AMD EPYC).", "r²SCAN+rVV10 single point (5 atoms, 432 k-points): 36 s on 4 vCPUs (AMD EPYC).", "Together these used 4.3 vCPU-minutes."]}}